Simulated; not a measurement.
{"formula": "Ti", "space_group": "P6_3/mmc", "property": "dilute substitutional solute", "of": {"solute": "Rh"}, "method": {"name": "r²SCAN supercell, relaxed in a fixed cell and corrected for its strain", "program": "dft", "known_error": "In pure non-magnetic metals, plain r²SCAN missed 22 measured heats of solution by 0.13 eV on average and up to 0.5, 32 changes of volume by 0.6 Å³ and up to 3.8, with transition metals' the worst, and 18 bindings with a vacancy by 0.07 eV and up to 0.2, and all three heats at saturation were 0.3 to 0.7 eV too high."}, "notes": ["One atom of Rh took the place of one of Ti in a supercell of 48 atoms that repeats every 9.3 Å, and the atoms were relaxed in the fixed cell.", "No site between the atoms was calculated. Each relaxation kept its starting symmetry, so a lower form with less would have been missed. Zero-point motion and the entropy of vibrations are left out.", "The remaining notes are on the crystal's structure and ground state.", "A real form can lie above another if it is made at high pressure or temperature. DFT can also misrank two forms, as r²SCAN puts rutile above anatase, and hcp Co above bcc."], "caution": "The crystal's structure or ground state is in some doubt; see the notes after the results.", "structure": {"cell": {"a": 2.936, "c": 4.638}, "sites": [["Ti", "2c", "1/3", "2/3", 0.25]], "relaxed_in": "r²SCAN", "starting_structure": "a measured one from the Crystallography Open Database"}, "values": {"replaces": "Ti", "heat_of_solution_from_its_element_eV": -0.95, "heat_of_solution_at_saturation_eV": 1.05, "change_of_volume_Å3_per_solute_atom": -6.1, "strongest_binding_with_a_neighbouring_vacancy_eV": 0.32}, "ground_state": {"method": "r²SCAN", "program": "dft", "energy_above_hull_meV_per_atom": 22, "magnetic_order": "none"}, "notes_on_the_results": {"notes": ["Its heat of solution is −0.95 eV, counted from fcc Rh (space group Fm-3m), so dissolving it gives off heat. At saturation the heat is 1.05 eV, with a chemical potential, counted from the element at 0 K, of −2.00 eV for Rh, in equilibrium with solid Ti₂Rh from the Materials Project. The higher that is, the less dissolves.", "Relaxing moves the nearest atoms: 12 Ti by 0.03 Å inwards on average. By the cell's stress and the host's bulk modulus, each atom of Rh would shrink the crystal by 6.1 Å³, or 35% of a mean atom's volume. For the fixed cell's strain, 0.01 eV has been taken off its energy there. The Rh has next to no moment.", "Its binding energy with a vacancy of Ti at 2.87 Å is 0.32 eV, so they attract. There the Rh moves 0.20 Å away from the empty site. With other neighbours it is 0.11 eV for Ti at 2.94 Å. Each is counted from the solute and the vacancy in cells of their own, with every cell corrected for its strain.", "The remaining notes are on the crystal's structure and ground state.", "The crystal lies 22 meV per atom above another structure of this formula, one from the Materials Project in space group P6/mmm."]}, "run_times": {"this_property": ["Choice of a supercell: 3 s on 16 vCPUs (AMD EPYC).", "r²SCAN single point, 3 runs (2 atoms, 6,048 k-points): 6 to 9 s each on 4 vCPUs (AMD EPYC), summing to 24 s.", "r²SCAN single point, 9 runs: from 85 s (48 atoms, 3×3×3 k-mesh, spin-polarised) to 7.5 min (47 atoms, 252 k-points, spin-polarised) on 16 vCPUs, summing to 39 min.", "r²SCAN single point, 2 runs (47 atoms, 252 k-points, spin-polarised): 7.8 to 12 min each on 32 vCPUs (AMD EPYC).", "r²SCAN relaxation in a fixed cell, 11 runs (3×3×3 k-mesh): from 38 s (48 atoms, 5 steps) to 7.8 min (47 atoms, spin-polarised, 10 steps) on 16 vCPUs (AMD EPYC), summing to 22 min.", "Together these used 27 vCPU-hours.", "Its runs, timed or not, include those on the perfect crystal, but not any shared ones behind its elements' energies and its competing phases."]}}